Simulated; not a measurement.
{"formula": "Fe2GaSi", "space_group": "P4/mmm", "property": "magnetic ordering temperature, exchange couplings and magnons", "method": {"name": "r²SCAN linear response, with a classical Monte Carlo", "program": "The DFT code and UppASD 6.0.2"}, "notes": ["The spins are turned slightly, with all the electrons free to relax, and the energy is mapped on E = −Σ J e·e over pairs of unit vectors, so a positive J favours parallel spins.", "The model leaves out anisotropy, which can hold a collinear order against a small gain.", "The Curie–Weiss temperature is much rougher than an ordering temperature, and can have the wrong sign where couplings compete.", "A coupling's neighbours are the number of such pairs that an atom of its first site has, on average.", "The remaining notes are on the crystal's structure and ground state.", "r²SCAN puts the magnetic metals Cr, Fe and Co too low in energy beside many of their compounds, so one that has been made can seem unstable, most of all where that element is among its competing phases."], "caution": "Some of these results are doubtful; see the notes after them.", "values": {"curie_temperature_K": null, "mean_field_temperature_K": null, "curie_weiss_temperature_K": 6.5, "model_keeps_the_order": false, "magnon_bandwidth_meV": null, "mean_spins_with_what_they_induce_μB": {"Fe": 0.14}, "chief_couplings": [{"pair": "Fe–Fe", "distance_Å": 2.64, "neighbours": 1, "J_meV": -0.19}, {"pair": "Fe–Fe", "distance_Å": 2.77, "neighbours": 4, "J_meV": -0.42}, {"pair": "Fe–Fe", "distance_Å": 3.02, "neighbours": 1, "J_meV": -0.71}, {"pair": "Fe–Fe", "distance_Å": 3.83, "neighbours": 4, "J_meV": 0.16}, {"pair": "Fe–Fe", "distance_Å": 3.92, "neighbours": 4, "J_meV": 0.07}, {"pair": "Fe–Fe", "distance_Å": 4.1, "neighbours": 4, "J_meV": -0.04}, {"pair": "Fe–Fe", "distance_Å": 4.73, "neighbours": 4, "J_meV": 0.1}, {"pair": "Fe–Fe", "distance_Å": 5.66, "neighbours": 2, "J_meV": -0.13}]}, "structure": {"cell": {"a": 2.771, "c": 5.665}, "sites": [["Fe", "2g", 0, 0, 0.2667], ["Ga", "1c", 0.5, 0.5, 0], ["Si", "1d", 0.5, 0.5, 0.5]], "relaxed_in": "r²SCAN", "starting_structure": "a calculated one from the Alexandria database"}, "ground_state": {"method": "r²SCAN", "program": "dft", "energy_above_hull_meV_per_atom": 141, "magnetic_order": "ferromagnetic", "kind_of_order_is_decided_in_this_method": false}, "notes_on_the_results": {"notes": ["No d or f shell in it has a moment of over 0.25 μB, so the model takes the atoms with the largest moments for its spins. Such moments needn't act as rigid spins, so its temperatures may be far off.", "In this calculation it is a metal.", "All of one atom's couplings add up to: Fe +1.67 meV. The model fades them out between 12 and 24 Å, and each sum is of the faded ones, though the chief couplings are given whole. Couplings that aren't listed change these sums markedly.", "Cooled in UppASD, the model ends in another collinear order, 0.29 meV per spin below this order. That gain is 25.6% of the cooled state's energy. In that state the Fe–Fe pairs at 2.77 Å that are parallel in this order have a mean cosine of −1.00, and the Fe–Fe pairs at 3.02 Å that are parallel in this order have a mean cosine of −1.00.", "In a classical Monte Carlo (UppASD) the cooled state orders at 4.7 K, against 8.7 K in mean field. Since that state isn't the collinear order that was calculated, neither of its temperatures is given as a value. Couplings from small turns may not hold so far from the calculated order, so they suggest only that turning some spins would lower it. Moments this small change their size as they turn, which the model leaves out, so the temperatures may be wrong by a factor of two or more.", "The response is on a k-mesh of 2,000 points, with a smearing of 0.1 eV.", "A metal's distant couplings converge slowly. In our test on 142 metals of up to 16 atoms, by the force theorem, a k-mesh 1.5 times as fine, with the couplings faded out by 36 Å, changed the mean-field temperature by a median 1%. It changed those stiffnesses and magnon speeds that we would give as values by a median 3%, and one in ten by over 14%, and it reversed the order's stability against small turns in 9 of the metals.", "The remaining notes are on the crystal's structure and ground state.", "The magnetic order is undecided, since the lowest states are too close to rank with confidence. DFT often gives a metal weak moments that the real one lacks, so this one's may not be real."]}, "run_times": {"this_property": ["r²SCAN single point (4 atoms, 384 k-points, spin-polarised, light settings): 8 s on 4 vCPUs (AMD EPYC).", "r²SCAN single point with exchange couplings (4 atoms, 2,000 k-points, spin-polarised): 16 min on 4 vCPUs (Intel Xeon).", "UppASD, classical Heisenberg Monte Carlo temperature scan with the model's ground state (2 spins and 2,676 couplings per cell, supercells of some thousands of spins): 15 min on 4 vCPUs (AMD EPYC).", "Together these used 2.0 vCPU-hours."]}}